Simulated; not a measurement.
{"formula": "Mo2Ru5SiB2", "space_group": "P4/mbm", "property": "optical response and colour of a metal", "method": {"name": "r²SCAN", "program": "dft", "known_error": "In our tests on 21 metals, its reflectance near 633 nm missed the measured one by 4 percentage points in the median, but by 19 to 28 in copper, TiN and AuAl₂, and in an earlier test by 38 in VN."}, "notes": ["The spectrum is that of independent particles, without local fields or spin–orbit coupling. The free electrons' damping isn't calculated, but taken as 0.1 eV. The transitions between bands are smeared by 0.1 eV, and their lifetimes, which would smooth peaks and dips, are left out.", "A reflectance is a flat surface's at normal incidence, and the colour is that of its mirror reflection in daylight. They and ε are means over polarisations. The film is free-standing and has that mean ε, and the sunlight is AM1.5G. The sphere is far smaller than the wavelength, and a value for a range is a mean over photon energy.", "The lowest plasmon is taken as the first energy at which ε₁ rises through zero with an ε₂ under 2, or under 5 if that zero is sharp."], "structure": {"cell": {"a": 9.202, "c": 2.863}, "sites": [["Mo", "4g", 0.1788, 0.6788, 0], ["Ru", "2c", 0, 0.5, 0.5], ["Ru", "8j", 0.0641, 0.21, 0.5], ["Si", "2a", 0, 0, 0], ["B", "4g", 0.3744, 0.8744, 0]], "relaxed_in": "r²SCAN", "starting_structure": "a calculated one from the Alexandria database"}, "values": {"unscreened_plasma_energy_of_free_electrons_eV": 3.55, "least_unscreened_plasma_energy_over_polarisations_eV": 2.49, "polarisation_of_plasmon_and_onset": "along c", "lowest_plasmon_eV": null, "interband_onset_eV": null, "reflectance_percent": {"450 nm": 54, "550 nm": 55, "633 nm": 59, "650 nm": 60}, "permittivity_at_633_nm": {"ε1": 6.8, "ε2": 32}, "interband_ε2": {"0.5 eV": 25, "0.75 eV": 19, "1 eV": 28, "1.25 eV": 36, "1.5 eV": 31, "2 eV": 30, "3 eV": 24, "5 eV": 13}, "colour_CIELAB": {"L*": 79, "a*": 1, "b*": 2, "C*": 2}, "sunlight_absorbed_by_an_opaque_piece_percent": 43, "daylight_through_a_10_nm_film_percent": 15, "width_of_hyperbolic_range_eV": 0.07, "absorption_of_a_small_sphere_in_water_um2_per_um3": {"400 to 700 nm": 8.7, "700 to 1350 nm": 2.8}, "mean_interband_ε2_from_800_to_2500_nm": 27}, "ground_state": {"method": "r²SCAN", "program": "dft", "energy_above_hull_meV_per_atom": 0, "magnetic_order": "none"}, "notes_on_the_results": {"notes": ["The free electrons' plasma energy is 3.55 eV (2.5 across c and 5.0 along c). The plasmon is given for light polarised along c, where the crystal conducts best. That polarisation's ε₁ first rises through zero at 0.86 eV, but with an ε₂ of 21 that is too damped to count as a plasmon. That polarisation has no plasmon up to 24 eV.", "Up to 8 eV, the mean ε₂ of the transitions between bands has a local peak of 39 at 1.7 eV. For light polarised along c, the ε₂ of the transitions between bands is already over 1 at 0.3 eV, the lowest energy that is looked at, so no onset is given.", "At 633 nm, by axis, ε is 11 + 33i across c and −1.7 + 30i along c. Depending on the polarisation, it reflects 58% across c and 61% along c, a contrast of 3 points.", "The absorption of a small sphere of it in water has no strong, clear peak between 0.5 and 5 eV, but rises to 39 μm² per μm³ by 5 eV. The sphere's plasmon needs ε₁ near −3.5 and a small ε₂.", "From 0.65 eV to 0.72 eV the crystal is hyperbolic: ε₁ is negative for one polarisation and positive for another, and in both larger in size than ε₂. The loss matters least at 0.70 eV, where ε is 26 + 22i across c and −26 + 21i along c. Its lower end is set by the positive ε₁, and just beyond it ε is 21 + 22i across c. Its upper end is set by the negative ε₁, and just beyond it ε is −20 + 20i along c."]}, "run_times": {"this_property": ["r²SCAN single point with independent-particle optics (20 atoms, 256 k-points, 271 bands, k·p interpolation between the k-points): 4.7 min on 4 vCPUs (AMD EPYC)."]}}